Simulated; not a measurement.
{"formula": "Ge", "space_group": "Fd-3m", "property": "point defect", "of": {"defect": "interstitial Ti"}, "method": {"name": "HSE06 supercell at one k-point, with the atoms relaxed from where r²SCAN left them after a search in PBEsol, and corrected for its size, with r²SCAN's changes of energy in a larger supercell of 128 atoms", "program": "VASP 6.6.1, with our DFT code for the band gap and the permittivities, our DFT code for the step to the valence-band top, and pydefect 0.10.1 for the correction", "known_error": "Twelve levels of V to Ni in five semiconductors, none an oxide or halide, lay 0.2 eV too near the valence band on average and up to 0.75; those tests had no larger supercell and no relaxation in the hybrid. This method failed a later check on impurities in Ge, which was that check's only host with a gap under 1 eV. It missed 9 of 19 measured levels, and we allowed at most a fifth. With each missed one put at a band edge, it was off by 31% of the gap on average, and a guess of mid-gap by 24%. That leaves out 11 more, which it hadn't settled or hadn't been run for. Any check of this hybrid's levels against measurement, here or in the notes, used r²SCAN's step from the supercell's highest filled level to the valence-band top. None was repeated with the hybrid's own step, which is used here. That step is calculated in our DFT code, and is taken to be the same in VASP."}, "notes": ["Each charge's spin was chosen at a k-point that splits degenerate levels, and in PBEsol unless another came close there, so a higher one may be the true one. Only its likeliest places were calculated, so a lower one may have been missed. Only the nearest neighbours are listed, so longer bonds may be left out."], "caution": "Some of these results are doubtful; see the notes after them.", "values": {"host_band_gap_eV": 0.77, "stable_charges": null, "transition_levels": [{"charges": "+2/+1", "above_valence_band_eV": 0.19, "below_conduction_band_eV": 0.57}, {"charges": "+1/0", "above_valence_band_eV": null, "below_conduction_band_eV": null}], "capture_of_a_carrier": {"charge_before": 2, "captures": "electron", "zero_phonon_line_eV": 0.57, "relaxation_energy_eV": 0.06, "mean_phonon_energy_meV": null, "huang_rhys_factor": null, "classical_barrier_to_nonradiative_capture_eV": null, "emission_peak_if_radiative_eV": 0.51, "emission_width_at_300_K_eV": 0.13}}, "structure": {"origin_choice": 2, "cell": {"a": 5.673}, "sites": [["Ge", "8a", 0.125, 0.125, 0.125]], "relaxed_in": "r²SCAN", "starting_structure": "a measured one from the Crystallography Open Database"}, "ground_state": {"method": "r²SCAN", "program": "our DFT code", "energy_above_hull_meV_per_atom": 0, "magnetic_order": "none"}, "notes_on_the_results": {"notes": ["Charges from +4 to −4 were calculated, in a supercell of 54 atoms whose images lie 12.0 Å apart. There, at one mean-value k-point, away from Γ, VASP relaxed 23 defect structures with PBEsol, and then, with r²SCAN, the best at each charge that the defect held. A relaxation stops, often at its first step in the second functional, once it is predicted to gain under 4 meV more in the first or 8 meV in the second, and that gain is counted. One that runs out of steps may have up to 50 meV left. The size correction (after Kumagai and Oba) uses a static permittivity of 17.5. Across a direct gap of only 0.37 eV that permittivity may be too large, and so the correction too small.", "VASP then relaxed the perfect cell and ten of the defect's structures in HSE06, on the same lattice. The perfect cell's atoms hardly moved. The valence-band top is the perfect cell's highest level, moved by HSE06's own step from its k-point to the true top, and the gap of 0.8 eV is HSE06's by our DFT code. The step from the perfect cell's highest filled level to the valence-band top is 0.30 eV, by two HSE06 runs in our DFT code on r²SCAN's structures: the perfect supercell at its one k-point, and the crystal's own cell on a k-mesh. Having only one k-point shifts that level, usually downwards through the exact exchange, and counting the step from it cancels that error.", "With r²SCAN, VASP also relaxed the states that are stable or nearly so in a larger supercell, of 128 atoms whose images lie 16.0 Å apart, and corrected them likewise. That changed their energies by +0.02 eV at +2 and −0.03 eV at +1. HSE06 wasn't run in that cell, and its energies at those charges are given the same changes.", "Not every state passed its checks in the larger supercell: at a charge of 0, a carrier that was held in the first cell didn't stay localised there. So that cell gives no settled energy at a charge of 0. Any figure for that charge is only rough, and takes its change from the nearest states that passed, as −0.03 eV at 0. That leaves the list of stable charges and the level (+1/0) unsettled.", "As the Fermi level rises through the gap, the defect's charge seems to go from +2 to +1, then 0. (+2/+1) lies 0.19 eV above the valence-band top and 0.57 eV below the conduction-band bottom. (+1/0) isn't settled: at a charge of 0, a further electron may well be held like the one before it, but this method can't show by how much. It isn't known whether the defect can turn negative.", "At a charge of +2, with two unpaired electrons and 85% of the atoms' spin on one Ti, it has 10 Ge at 2.57 to 2.96 Å. At a charge of +1, with three unpaired electrons and 81% of the atoms' spin on one Ti, it has 10 Ge at 2.56 to 2.91 Å.", "The defect's own relaxation in HSE06 gained 0.01 eV at +4, 0.01 eV at +3, 0.01 eV at +2, 0.00 eV at +1, 0.01 eV at 0, 0.01 eV at −1, 0.01 eV at −2, 0.04 eV at −3 and 0.03 eV at −4.", "At a charge of +2 the defect can capture an electron from the conduction-band bottom, which frees 0.57 eV. The atoms then move, by 1.5 amu^½ Å in mass-weighted distance, and give 0.06 eV to phonons, so the emission peaks at 0.51 eV. They relax too little within the cell for the phonons' energy to be told from noise, but by a classical estimate the band is 0.13 eV wide at half its height at 300 K. As it came, that energy is 23 meV, for a Huang–Rhys factor of 2.8, which is only for information. The two states' parabolas cross 1.0 eV up, which is the classical barrier to capture without light. Any error in HSE06's gap passes into these energies. This isn't the light of a transition within Ti's own d or f shells, which wasn't calculated. With so little relaxation the barrier can't be told from noise either. In our one test, HSE06 put the emission of C in GaN 0.6 eV too low.", "Where Ti has a partly filled d or f shell, its levels are less sure, since its starting structures and spins come from semilocal functionals, and a hybrid too can misplace such a shell. That near the valence-band top, and at so high a charge, (+2/+1) may not lie in the gap at all, given the error of the correction for the cell's size.", "These further numbers aren't settled. By HSE06's own states, at +4, +3, +2, +1, 0, −1, −2, −3 and −4, (+1/0) lies 0.29 eV inside the conduction band.", "The remaining notes are on the crystal's structure and ground state.", "In r²SCAN, a gap as narrow as this crystal's is often half the real one, or less."]}, "run_times": {"this_property": ["Our DFT code, r²SCAN single point (2 atoms, 6×6×6 k-mesh): 4 s on 4 vCPUs (Intel Xeon).", "Our DFT code, HSE06 single point with band energies (2 atoms, 7×7×7 k-mesh, bands at 3 k-points): 10 s on 16 vCPUs (AMD EPYC).", "Our DFT code, r²SCAN single point with band energies (2 atoms, 7×7×7 k-mesh, bands at 4 k-points): 5 s on 4 vCPUs (Intel Xeon).", "Our DFT code, r²SCAN DFPT Γ-point phonons, permittivity and Born charges with their ground state (2 atoms, 9×9×9 k-mesh, further k-points of its own for the field's response): 20 s on 4 vCPUs (Intel Xeon).", "pydefect, finite-size charge corrections, 42 runs: 1 to 4 s each on 4 vCPUs (AMD EPYC), summing to 2.1 min.", "Our DFT code, HSE06 single point of the perfect supercell for the step to the valence-band top (54 atoms, 1 k-point): 22 s on 16 vCPUs (Intel Xeon).", "Our DFT code, HSE06 single point with band edges for the step to the valence-band top (2 atoms, 576 k-points): 7 s on 16 vCPUs (Intel Xeon).", "Its runs, timed or not, include those on the perfect crystal, and the semilocal search for the defect's structures."]}}